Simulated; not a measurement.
{"formula": "Sr2InGaO5", "space_group": "Cmc2_1", "property": "Raman spectrum", "method": {"name": "harmonic modes at Γ, from force constants, Born charges and Raman tensors by perturbation theory in r²SCAN, with Placzek's formula for a powder's areas at 532 nm and 300 K, off resonance", "program": "The DFT code, with our own scripts for the modes, their symmetries and their areas", "known_error": "In our tests on 40 insulators, half of 110 measured Raman lines were met within 1.4%, and nine in ten within 7%; the line of largest area was the one that is measured strongest in 8 of 10 crystals (whose spectra we took from memory), and no efficiency was set against a measured one."}, "notes": ["Strongest means of largest area. Widths aren't calculated, and a narrow line may stand taller.", "Only a few kinds of bond are examined in naming a mode's motion, so it may also stretch others.", "Stability away from Γ wasn't calculated.", "The remaining notes are on the crystal's structure and ground state.", "The gap in r²SCAN is typically 20 to 30% too narrow, by our tests."], "structure": {"cell": {"a": 3.286, "b": 14.198, "c": 10.529}, "sites": [["Sr", "4a", 0, 0.1184, 0], ["Sr", "4a", 0, 0.1324, 0.4251], ["In", "4a", 0, 0.2177, 0.7047], ["Ga", "4a", 0, 0.4948, 0.2376], ["O", "4a", 0, 0.0539, 0.6758], ["O", "4a", 0, 0.2868, 0.0685], ["O", "4a", 0, 0.2955, 0.3385], ["O", "4a", 0, 0.3764, 0.6962], ["O", "4a", 0, 0.5002, 0.9121]], "relaxed_in": "r²SCAN", "starting_structure": "a calculated one from the Alexandria database"}, "values": {"lines_allowed_by_symmetry": 51, "strongest_line_cm-1": 510, "strongest_line_percent_of_area": 14, "strongest_line_efficiency_1e-9_per_cm_per_sr": 28, "total_efficiency_1e-9_per_cm_per_sr": 190, "lines": [{"frequency_cm-1": 64, "symmetry": "A1", "area_percent_of_strongest": 18, "kinetic_energy_and_motion": "Sr 52%, In 31%"}, {"frequency_cm-1": 79, "symmetry": "A2", "area_percent_of_strongest": "<1", "kinetic_energy_and_motion": "Sr 70%, In 18%"}, {"frequency_cm-1": 88, "symmetry": "A2", "area_percent_of_strongest": "<1", "kinetic_energy_and_motion": "In 47%, Sr 23%, Ga 16%"}, {"frequency_cm-1": 100, "symmetry": "A1", "area_percent_of_strongest": 21, "kinetic_energy_and_motion": "In 34%, Sr 33%, Ga 20%"}, {"frequency_cm-1": 102, "symmetry": "B2", "area_percent_of_strongest": 3, "kinetic_energy_and_motion": "Sr 59%, In 27%"}, {"frequency_cm-1": 106, "symmetry": "B1", "area_percent_of_strongest": 3, "kinetic_energy_and_motion": "In 52%, Sr 38%"}, {"frequency_cm-1": 113, "symmetry": "A1", "area_percent_of_strongest": 27, "kinetic_energy_and_motion": "Sr 62%, Ga 25%"}, {"frequency_cm-1": 114, "symmetry": "B1", "area_percent_of_strongest": 9, "kinetic_energy_and_motion": "Sr 96%"}, {"frequency_cm-1": 114, "symmetry": "A2", "area_percent_of_strongest": 4, "kinetic_energy_and_motion": "Sr 90%"}, {"frequency_cm-1": 130, "symmetry": "B2", "area_percent_of_strongest": "<1", "kinetic_energy_and_motion": "Ga 58%, O 22%, Sr 15%"}, {"frequency_cm-1": 136, "symmetry": "B2", "area_percent_of_strongest": "<1", "kinetic_energy_and_motion": "In 46%, Sr 35%"}, {"frequency_cm-1": 138, "symmetry": "A1", "area_percent_of_strongest": 46, "kinetic_energy_and_motion": "Sr 40%, O 30%, Ga 28%"}, {"frequency_cm-1": 141, "symmetry": "A2", "area_percent_of_strongest": "<1", "kinetic_energy_and_motion": "Ga 61%, In 17%, O 16%"}, {"frequency_cm-1": 145, "symmetry": "B1", "area_percent_of_strongest": 9, "kinetic_energy_and_motion": "Ga 62%, Sr 19%"}, {"frequency_cm-1": 150, "symmetry": "B2", "area_percent_of_strongest": 3, "kinetic_energy_and_motion": "Sr 72%"}, {"frequency_cm-1": 163, "symmetry": "B2", "area_percent_of_strongest": 5, "kinetic_energy_and_motion": "Sr 77%"}, {"frequency_cm-1": 189, "symmetry": "A1", "area_percent_of_strongest": 9, "kinetic_energy_and_motion": "In 43%, Sr 37%"}, {"frequency_cm-1": 191, "symmetry": "B2", "area_percent_of_strongest": 3, "kinetic_energy_and_motion": "Ga 37%, In 36%, O 19%"}, {"frequency_cm-1": 205, "symmetry": "A1", "area_percent_of_strongest": 6, "kinetic_energy_and_motion": "O 58%, In 18%"}, {"frequency_cm-1": 219, "symmetry": "A1", "area_percent_of_strongest": 6, "kinetic_energy_and_motion": "Sr 77%"}, {"frequency_cm-1": 219, "symmetry": "B1", "area_percent_of_strongest": 4, "kinetic_energy_and_motion": "O 91%"}, {"frequency_cm-1": 221, "symmetry": "A2", "area_percent_of_strongest": "<1", "kinetic_energy_and_motion": "O 89%"}, {"frequency_cm-1": 229, "symmetry": "A1", "area_percent_of_strongest": 41, "kinetic_energy_and_motion": "O 48%, Sr 32%"}, {"frequency_cm-1": 232, "symmetry": "B2", "area_percent_of_strongest": 6, "kinetic_energy_and_motion": "Sr 62%, O 15%"}, {"frequency_cm-1": 240, "symmetry": "B2", "area_percent_of_strongest": 1, "kinetic_energy_and_motion": "O 81%"}, {"frequency_cm-1": 295, "symmetry": "A1", "area_percent_of_strongest": 19, "kinetic_energy_and_motion": "O 87%"}, {"frequency_cm-1": 295, "symmetry": "A2", "area_percent_of_strongest": "<1", "kinetic_energy_and_motion": "O 98%"}, {"frequency_cm-1": 298, "symmetry": "B2", "area_percent_of_strongest": 22, "kinetic_energy_and_motion": "O 88%"}, {"frequency_cm-1": 312, "symmetry": "B1", "area_percent_of_strongest": 15, "kinetic_energy_and_motion": "O 92%"}, {"frequency_cm-1": 317, "symmetry": "A2", "area_percent_of_strongest": 2, "kinetic_energy_and_motion": "O 93%"}, {"frequency_cm-1": 320, "symmetry": "A1", "area_percent_of_strongest": 7, "kinetic_energy_and_motion": "O 85%"}, {"frequency_cm-1": 325, "symmetry": "B1", "area_percent_of_strongest": 9, "kinetic_energy_and_motion": "O 97%"}, {"frequency_cm-1": 327, "symmetry": "B2", "area_percent_of_strongest": 25, "kinetic_energy_and_motion": "O 93%"}, {"frequency_cm-1": 349, "symmetry": "A1", "area_percent_of_strongest": 3, "kinetic_energy_and_motion": "O 70%"}, {"frequency_cm-1": 358, "symmetry": "B2", "area_percent_of_strongest": 1, "kinetic_energy_and_motion": "O 88%"}, {"frequency_cm-1": 364, "symmetry": "A1", "area_percent_of_strongest": 1, "kinetic_energy_and_motion": "O 87%"}, {"frequency_cm-1": 380, "symmetry": "B1", "area_percent_of_strongest": "<1", "kinetic_energy_and_motion": "O 88%"}, {"frequency_cm-1": 394, "symmetry": "A2", "area_percent_of_strongest": 2, "kinetic_energy_and_motion": "O 89%"}, {"frequency_cm-1": 431, "symmetry": "B2", "area_percent_of_strongest": 3, "kinetic_energy_and_motion": "O 94%"}, {"frequency_cm-1": 455, "symmetry": "A1", "area_percent_of_strongest": 41, "kinetic_energy_and_motion": "O 89%"}, {"frequency_cm-1": 473, "symmetry": "B2", "area_percent_of_strongest": 12, "kinetic_energy_and_motion": "O 91%"}, {"frequency_cm-1": 477, "symmetry": "A1", "area_percent_of_strongest": 53, "kinetic_energy_and_motion": "O 93%"}, {"frequency_cm-1": 496, "symmetry": "B2", "area_percent_of_strongest": 18, "kinetic_energy_and_motion": "O 88%"}, {"frequency_cm-1": 510, "symmetry": "A1", "area_percent_of_strongest": 100, "kinetic_energy_and_motion": "O 95%"}, {"frequency_cm-1": 525, "symmetry": "B2", "area_percent_of_strongest": 13, "kinetic_energy_and_motion": "O 89%"}, {"frequency_cm-1": 561, "symmetry": "B1", "area_percent_of_strongest": 8, "kinetic_energy_and_motion": "O 88%; stretches Ga–O"}, {"frequency_cm-1": 561, "symmetry": "A2", "area_percent_of_strongest": 6, "kinetic_energy_and_motion": "O 88%; stretches Ga–O"}, {"frequency_cm-1": 587, "symmetry": "A1", "area_percent_of_strongest": 42, "kinetic_energy_and_motion": "O 89%; stretches Ga–O"}, {"frequency_cm-1": 611, "symmetry": "B2", "area_percent_of_strongest": 8, "kinetic_energy_and_motion": "O 91%; stretches Ga–O"}, {"frequency_cm-1": 636, "symmetry": "A1", "area_percent_of_strongest": 64, "kinetic_energy_and_motion": "O 95%; stretches Ga–O"}, {"frequency_cm-1": 659, "symmetry": "B2", "area_percent_of_strongest": 7, "kinetic_energy_and_motion": "O 89%; stretches Ga–O"}], "optical_modes_by_where_symmetry_allows_them": {"Raman": "9A2", "Raman and infrared": "17A1 + 8B1 + 17B2"}, "mean_electronic_permittivity": 3.84}, "ground_state": {"method": "r²SCAN", "program": "dft", "energy_above_hull_meV_per_atom": 21, "magnetic_order": "none"}, "notes_on_the_results": {"notes": ["In the vibration at 510 cm⁻¹, with the largest move of an atom taken as 0.1 Å, the first-order changes of length include −0.04 to +0.06 Å for Ga–O (1.84 to 1.90 Å long, and changing most at 1.88), −0.04 to +0.06 Å for In–O (2.17 to 2.35 Å long, and changing most at 2.17) and −0.06 to +0.05 Å for Sr–O (2.49 to 2.92 Å long, and changing most at 2.66).", "For the three strongest lines, the sites with at least 15% of the kinetic energy are: O2 (37%) and O3 (35%) in the A1 line at 510 cm⁻¹; O4 (53%) and O5 (36%) in the A1 line at 636 cm⁻¹; O1 (45%) and O2 (26%) in the A1 line at 477 cm⁻¹. An element's sites are numbered in the structure's order.", "Polar modes are given at their transverse frequencies, with only the Raman area that is scattered within about 15 cm⁻¹ of those. Their longitudinal and oblique waves scatter at other frequencies, up to 668 cm⁻¹, and are left out of the lines, the total and the shares."]}, "run_times": {"this_property": ["r²SCAN DFPT Γ-point phonons, permittivity and Born charges with their ground state (18 atoms, 81 k-points, further k-points of its own for the field's response): 52 s on 16 vCPUs (AMD EPYC).", "r²SCAN DFPT Raman tensors and χ⁽²⁾ with their ground state (18 atoms, 50 k-points, 192-point k-mesh for the density and further k-points of its own for the field's response): 78 s on 16 vCPUs (AMD EPYC).", "Together these used 35 vCPU-minutes."]}}